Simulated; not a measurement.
{"formula": "ScAu7Zn5", "space_group": "Imm2", "property": "Bader charges", "method": {"name": "r²SCAN, with Bader's analysis of the density", "program": "our DFT code", "known_error": "In our tests on over 100 crystals, our DFT code's and VASP's mean charges of an element differed by 0.01 e in the median, and by about 0.3 e at most, in perchlorates, where our DFT code's match a calculation with all the electrons."}, "notes": ["Sites are numbered by element in the order of the structure's list, and are given only where an element's atoms differ by 0.05 e or more.", "A Bader charge is not an oxidation state: in a salt it's usually smaller, and in an alloy it also counts how the atoms share the space.", "Our own script averages the atoms' charges, and gives any maximum of the density on a bond between two like atoms of a non-metal or metalloid to those atoms.", "Electrons between the atoms, as in an electride, count as an atom's unless the density has a maximum there.", "The values leave out spin–orbit coupling."], "values": {"mean_charges_e": {"Sc": 1.74, "Au": -0.6, "Zn": 0.49}, "charges_of_unlike_sites_e": {"Au1": -0.72, "Au2": -0.44, "Au3": -0.49, "Au4": -0.68, "Au5": -0.6}, "mean_basin_volumes_Å3": {"Sc": 11.7, "Au": 21.2, "Zn": 11.5}}, "structure": {"cell": {"a": 5.265, "b": 9.203, "c": 8.988}, "sites": [["Sc", "2a", 0, 0, 0], ["Au", "2a", 0, 0, 0.3258], ["Au", "2a", 0, 0, 0.6627], ["Au", "2b", 0, 0.5, 0.2656], ["Au", "4d", 0, 0.324, 0.5187], ["Au", "4d", 0, 0.3236, 0.0031], ["Zn", "2b", 0, 0.5, 0.755], ["Zn", "8e", 0.2509, 0.2493, 0.7606]], "relaxed_in": "r²SCAN", "starting_structure": "a calculated one from the Alexandria database"}, "ground_state": {"method": "r²SCAN", "program": "our DFT code", "energy_above_hull_meV_per_atom": 57, "magnetic_order": "none"}, "run_times": {"this_property": ["Our DFT code, r²SCAN single point with Bader charges (13 atoms, 500 k-points): 25 s on 16 vCPUs (Intel Xeon)."]}}